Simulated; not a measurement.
{"formula": "Ti2VGa3", "space_group": "Immm", "property": "altermagnetism and spin splitting", "method": {"name": "r²SCAN", "program": "dft", "known_error": "Its classing of a given order agreed with a second analysis for all 137 antiferromagnets in our tests, so it is as sure as the calculated order and structure."}, "caution": "The crystal's structure or ground state is in some doubt; see the notes after the results.", "values": {"is_altermagnet": false, "largest_spin_moment_within_a_sphere_μB": 0.99}, "structure": {"cell": {"a": 3.605, "b": 3.874, "c": 13.465}, "sites": [["Ti", "4i", 0, 0, 0.1621], ["V", "2b", 0, 0.5, 0.5], ["Ga", "2d", 0.5, 0, 0.5], ["Ga", "4i", 0, 0, 0.3588]], "relaxed_in": "r²SCAN", "starting_structure": "a calculated one from the Alexandria database"}, "ground_state": {"method": "r²SCAN", "program": "dft", "energy_above_hull_meV_per_atom": 60, "magnetic_order": "antiferromagnetic"}, "notes_on_the_results": {"notes": ["In the calculated order, spins are parallel out to 3.61 Å, and opposed in all of the V–V pairs at 3.87 Å and in all at 5.29 Å. The real crystal's pattern can be another.", "It isn't an altermagnet, since a translation takes one spin's atoms to the other's, which makes the two spins' bands the same at every k-point. None of the orders that were searched is one.", "The remaining notes are on the crystal's structure and ground state.", "Only some starts reach its moments, and DFT often gives such a metal moments that the real one lacks, so this one's may not be real."]}}